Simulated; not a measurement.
{"formula": "Ta2Mo3", "space_group": "R-3m", "property": "relaxed structure and formation energy", "method": {"name": "r²SCAN", "program": "dft", "known_error": "On alloys and other crystals with few anions or none in our tests, it missed measured formation enthalpies by 0.05 eV per atom and volumes by 1.5% on average. Its competing phases and elements may have used any of our builds. Put on one zero, their energies agreed within 0.13 meV per atom in nine of ten, but about one magnetic run in fifty ended in another state."}, "notes": ["A learned potential took the relaxation's first steps, and DFT finished it. No distortion of lower symmetry was looked for, except any that an order of spins or orbitals brings, so the crystal may be unstable against one.", "The values with spin–orbit coupling rest on a further run, with no atom moved. All the others leave it out.", "The hull is built from a list of measured and predicted phases of these elements, in the same method. Most of those were relaxed by a learned potential and then loosely by DFT, which in a few left the potential's cell as it was.", "In our tests the cohesive energies of 22 transition metals missed by 0.4 eV per atom on average, and a compound carries its elements' errors in proportion.", "The states at the Fermi level are averaged over about 0.1 eV.", "A label such as Mo1 counts that element's sites, in the structure's order.", "The formation energy is relative to bcc Ta and bcc Mo."], "structure": {"cell": {"a": 4.512, "c": 14.009}, "sites": [["Ta", "6c", 0, 0, 0.3964], ["Mo", "3a", 0, 0, 0], ["Mo", "6c", 0, 0, 0.1954]], "relaxed_in": "r²SCAN", "before_relaxation": {"source": "a calculated one from the Alexandria database", "space_group": "R-3m", "cell": {"a": 4.531, "c": 14.087}, "sites": [["Ta", "6c", 0, 0, 0.3965], ["Mo", "3a", 0, 0, 0], ["Mo", "6c", 0, 0, 0.1955]]}}, "values": {"formation_energy_eV_per_atom": -0.186, "energy_above_hull_meV_per_atom": 14, "cohesive_energy_eV_per_atom": 6.75, "band_gap_eV": 0.0, "states_at_fermi_level_per_eV_per_atom": 0.42, "unenhanced_sommerfeld_coefficient_mJ_per_K2_per_mol_of_atoms": 0.99, "density_g_per_cm3": 13.1, "volume_Å3_per_atom": 16.47, "magnetic_order": "none", "formation_energy_with_spin_orbit_eV_per_atom": -0.191, "band_gap_with_spin_orbit_eV": 0.0, "states_at_fermi_level_with_spin_orbit_per_eV_per_atom": 0.42, "dimensions_of_bonding": 3, "is_polar": false, "nearest_neighbours_Å": {"Mo–Mo": 2.73, "Ta–Mo": 2.75}, "neighbours": {"Ta": "10 Mo (7 at 2.75 to 2.82 and 3 at 3.20 Å) and 4 Ta (1 at 2.90 and 3 at 3.15 Å)", "Mo1": "8 Mo (2 at 2.74 and 6 at 3.24 Å) and 6 Ta at 2.75 Å", "Mo2": "7 Mo (3 at 2.73, 1 at 2.74 and 3 at 3.24 Å) and 7 Ta (3 at 2.81, 1 at 2.82 and 3 at 3.20 Å)"}, "lowest_mixture_of_other_formulas": [{"formula": "Ta3Mo4", "space_group": "I4/mmm", "share_of_atoms": 0.7, "formation_energy_eV_per_atom": -0.199, "structure_is_from": "Alexandria"}, {"formula": "TaMo2", "space_group": "I4/mmm", "share_of_atoms": 0.3, "formation_energy_eV_per_atom": -0.182, "structure_is_from": "OQMD"}], "energy_above_that_mixture_meV_per_atom": 8}, "notes_on_the_results": {"notes": ["The crystal lies 14 meV per atom above another structure of this formula, one from Alexandria in space group I4/mmm. That structure has a formation energy of −0.199 eV per atom and 16.4 Å³ per atom, and is listed with 5 atoms in its primitive cell. On its own mesh of k-points, that structure's gap is zero in r²SCAN.", "No lower state came from starting with parallel spins."]}, "run_times": {"relaxation_and_ground_state": ["The learned potential PET-MAD, first guess at the structure, which DFT may not use (5 atoms): 11 s on 4 vCPUs (AMD EPYC).", "r²SCAN single point, 5 runs (5 atoms): from 6 s (432 k-points, light settings) to 12 s (11×11×11 k-mesh) on 4 vCPUs (Intel Xeon), summing to 50 s.", "r²SCAN relaxation (5 atoms, 448 k-points, 6 steps): 14 s on 4 vCPUs (Intel Xeon).", "r²SCAN relaxation (5 atoms, 11×11×11 k-mesh, 6 steps): 7 s on 16 vCPUs (AMD EPYC).", "r²SCAN single point with band energies (5 atoms, 675 k-points, bands at 292 k-points): 17 s on 4 vCPUs (Intel Xeon).", "r²SCAN single point with density of states (5 atoms, 245 k-points, 1,960-point k-mesh for the density of states): 12 s on 4 vCPUs (Intel Xeon).", "r²SCAN+SOC single point with density of states (5 atoms, 245 k-points, 1,960-point k-mesh for the density of states): 15 s on 16 vCPUs (Intel Xeon).", "Together these used 13 vCPU-minutes."]}}